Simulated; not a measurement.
{"material": "amorphous Y₀.₉Ga₀.₁O₁.₅ on monolayer MoS₂", "family": "amorphous insulators on monolayer channels", "design": {"channel": "MoS2", "host": "Y", "guest": "Ga", "share": 0.1, "nitrogen": 0}, "what": "one cell of amorphous Y₀.₉Ga₀.₁O₁.₅", "formula": "Ga4Y36O60", "method": "Quenched from the melt with the learned potential PET-MAD, which also gave the vibrations, and relaxed with its cell in r²SCAN (our DFT code). The gap with vibrations is from one snapshot, so its difference from the gap at rest is noisy. A gap is at Γ. It passes over one filled level for every 20 anions, and up to as many empty ones that are spread over fewer than ten atoms. The optical permittivity is from r²SCAN in VASP.", "check_against_measurements": {"summary": "This method failed its check, against 20 barriers for holes by photoemission on MoS₂ and WS₂ of one or more layers. A change of insulator was 1.31 eV off (root mean square), where 0.5 was allowed and predicting no change gives 1.28. The values were 1.0 eV off, and the worst, one each of TiO₂ and ZnO, 2.5 eV. Three changes of channel on silica were 0.95 eV off, against 0.57. Six conduction edges by internal photoemission were from 0.4 eV too low to 1.4 eV too high. These figures are from before hydrogen was tethered to the anions in the melt. The channel's gap, which the barrier for electrons subtracts, is unchecked, as are the density, the permittivity and the bonds.", "properties": {}}, "caveats": ["By our own rule, a cell is partly crystallised if its cations' strongest Bragg peak is over half a perfect crystal's. Glassy ones have 0.15 to 0.4 of it, and some lie between.", "The hybrid's gaps of these glasses can miss those of real films by about 2 eV either way. Silica's is 9.9 eV against a measured 8.9 (Afanas'ev and Stesmans, 2000)."], "quench_ps": 13.8, "partly_crystallised": false, "density_g_cm3": 5.025, "optical_permittivity_zz": 3.817, "gap_ev": {"r2scan": 4.14, "hse06": 5.122, "dielectric_dependent_pbe0": 5.962, "dielectric_dependent_pbe0_with_vibrations": 5.619}, "cations": {"Ga": {"anions_around": 4.75, "median_bond_angstrom": 1.9}, "Y": {"anions_around": 6.25, "median_bond_angstrom": 2.289}}, "largest_force_left_ev_angstrom": 0.016, "structure_from_learned_potential": {"lattice_angstrom": [[11.392, 0.0, 0.0], [0.0, 11.392, 0.0], [0.0, 0.0, 11.392]], "sites_fractional": [["Ga", 0.8668, 0.9699, 0.2681], ["O", 0.2695, 0.4078, 0.1977], ["O", 0.7869, 0.3164, 0.0928], ["Y", 0.7979, 0.728, 0.0141], ["Y", 0.1274, 0.2732, 0.9018], ["Y", 0.7166, 0.56, 0.5579], ["Y", 0.4266, 0.2953, 0.2527], ["Y", 0.2884, 0.9981, 0.2643], ["O", 0.288, 0.1966, 0.365], ["O", 0.6272, 0.0875, 0.0517], ["O", 0.0451, 0.2717, 0.5167], ["Y", 0.7846, 0.1472, 0.9832], ["O", 0.1988, 0.9029, 0.1123], ["Y", 0.22, 0.5791, 0.2941], ["O", 0.3052, 0.1982, 0.851], ["Y", 0.6199, 0.3912, 0.0211], ["Y", 0.9344, 0.7215, 0.3117], ["O", 0.1718, 0.4354, 0.4118], ["Y", 0.5082, 0.7828, 0.3405], ["Y", 0.0576, 0.0377, 0.0886], ["O", 0.8606, 0.1096, 0.3713], ["O", 0.9492, 0.3176, 0.8313], ["Y", 0.6913, 0.8559, 0.7649], ["O", 0.2776, 0.6501, 0.1121], ["Y", 0.9042, 0.251, 0.6519], ["Y", 0.1319, 0.2816, 0.2637], ["O", 0.9494, 0.8985, 0.3961], ["O", 0.9554, 0.3741, 0.2846], ["Y", 0.9496, 0.7264, 0.6044], ["Y", 0.5931, 0.6037, 0.8236], ["Ga", 0.6476, 0.1312, 0.7266], ["O", 0.0869, 0.236, 0.0783], ["Y", 0.7718, 0.0049, 0.5104], ["O", 0.0468, 0.6021, 0.2069], ["Y", 0.794, 0.2597, 0.2828], ["Y", 0.2418, 0.0148, 0.7865], ["O", 0.429, 0.395, 0.4265], ["Y", 0.3983, 0.0411, 0.5442], ["O", 0.7154, 0.9136, 0.3147], ["O", 0.5966, 0.6223, 0.4075], ["Y", 0.9538, 0.9611, 0.7651], ["O", 0.407, 0.6849, 0.8612], ["O", 0.4891, 0.4648, 0.8963], ["O", 0.074, 0.0645, 0.8849], ["O", 0.3063, 0.4345, 0.6595], ["Y", 0.2098, 0.5992, 0.7887], ["Y", 0.5863, 0.3047, 0.4985], ["O", 0.5896, 0.2251, 0.847], ["O", 0.9583, 0.6051, 0.9781], ["O", 0.7887, 0.6028, 0.2016], ["O", 0.1863, 0.7622, 0.8955], ["O", 0.3096, 0.6708, 0.6409], ["Y", 0.2156, 0.7903, 0.5245], ["O", 0.3832, 0.9661, 0.9063], ["O", 0.235, 0.9528, 0.4392], ["Y", 0.991, 0.4623, 0.4633], ["Y", 0.4503, 0.1308, 0.9807], ["O", 0.5572, 0.4728, 0.1841], ["O", 0.4718, 0.9646, 0.3869], ["O", 0.7221, 0.4138, 0.3923], ["O", 0.7808, 0.0669, 0.8065], ["O", 0.8204, 0.8655, 0.6288], ["O", 0.0393, 0.5889, 0.7047], ["O", 0.934, 0.8345, 0.1449], ["O", 0.2208, 0.1161, 0.6157], ["O", 0.7369, 0.5255, 0.9406], ["Y", 0.2542, 0.2986, 0.529], ["O", 0.7218, 0.1972, 0.5944], ["Y", 0.4289, 0.3336, 0.7659], ["Ga", 0.665, 0.5308, 0.2886], ["O", 0.346, 0.9015, 0.6625], ["Y", 0.8947, 0.5117, 0.8067], ["O", 0.8597, 0.4324, 0.6147], ["Y", 0.071, 0.0596, 0.472], ["O", 0.1048, 0.0839, 0.269], ["O", 0.6344, 0.7615, 0.9254], ["O", 0.5662, 0.4585, 0.6381], ["Y", 0.5784, 0.0282, 0.2268], ["O", 0.5577, 0.7263, 0.6655], ["O", 0.7777, 0.6421, 0.7204], ["Y", 0.3631, 0.809, 0.012], ["O", 0.602, 0.2044, 0.3223], ["O", 0.4661, 0.8578, 0.1743], ["O", 0.4087, 0.1093, 0.1697], ["O", 0.9338, 0.069, 0.6061], ["Y", 0.915, 0.4784, 0.1195], ["O", 0.3491, 0.6902, 0.398], ["O", 0.597, 0.9976, 0.6491], ["Ga", 0.4127, 0.7704, 0.7231], ["O", 0.8634, 0.6257, 0.4605], ["O", 0.0809, 0.8659, 0.6486], ["Y", 0.0964, 0.7308, 0.0561], ["O", 0.2106, 0.4479, 0.9121], ["O", 0.0862, 0.6733, 0.4412], ["O", 0.8694, 0.0693, 0.1346], ["Y", 0.346, 0.4821, 0.0375], ["O", 0.4472, 0.3097, 0.0572], ["O", 0.8613, 0.8422, 0.8786], ["Y", 0.421, 0.5507, 0.5354], ["O", 0.4528, 0.217, 0.6074]]}, "structure_after_r2scan": {"lattice_angstrom": [[11.511, 0.136, -0.265], [0.136, 11.272, -0.699], [-0.265, -0.699, 11.357]], "sites_fractional": [["Ga", 0.8766, 0.9818, 0.2774], ["O", 0.274, 0.3967, 0.1972], ["O", 0.7742, 0.3019, 0.0915], ["Y", 0.8082, 0.7568, 0.0236], ["Y", 0.1234, 0.2803, 0.9114], ["Y", 0.7151, 0.581, 0.5451], ["Y", 0.4242, 0.2761, 0.2575], ["Y", 0.2726, 0.0045, 0.2624], ["O", 0.2849, 0.192, 0.3536], ["O", 0.6159, 0.0396, 0.0494], ["O", 0.0554, 0.2787, 0.5201], ["Y", 0.7623, 0.1067, 0.9909], ["O", 0.1896, 0.8945, 0.1049], ["Y", 0.2108, 0.5657, 0.3057], ["O", 0.3036, 0.1841, 0.8688], ["Y", 0.6239, 0.3882, 0.0069], ["Y", 0.9297, 0.7198, 0.3205], ["O", 0.1681, 0.4289, 0.4116], ["Y", 0.4623, 0.7303, 0.2872], ["Y", 0.0305, 0.002, 0.0716], ["O", 0.8699, 0.1294, 0.3969], ["O", 0.9702, 0.3404, 0.8128], ["Y", 0.6873, 0.8529, 0.744], ["O", 0.2962, 0.6542, 0.1541], ["Y", 0.9068, 0.2639, 0.6373], ["Y", 0.1184, 0.2872, 0.2556], ["O", 0.9529, 0.9098, 0.4063], ["O", 0.9425, 0.3775, 0.2932], ["Y", 0.9664, 0.7297, 0.6173], ["Y", 0.5895, 0.5986, 0.8222], ["Ga", 0.6324, 0.1365, 0.7144], ["O", 0.0508, 0.3169, 0.0783], ["Y", 0.7823, 0.0044, 0.511], ["O", 0.0452, 0.5933, 0.2069], ["Y", 0.7897, 0.2552, 0.2809], ["Y", 0.233, 0.0217, 0.764], ["O", 0.4293, 0.3869, 0.4375], ["Y", 0.4149, 0.031, 0.5349], ["O", 0.732, 0.9263, 0.3133], ["O", 0.5993, 0.6499, 0.3977], ["Y", 0.9462, 0.986, 0.7728], ["O", 0.4139, 0.682, 0.859], ["O", 0.4873, 0.4613, 0.8989], ["O", 0.0804, 0.0778, 0.8977], ["O", 0.3256, 0.4382, 0.6626], ["Y", 0.2207, 0.5767, 0.7798], ["Y", 0.596, 0.3111, 0.5076], ["O", 0.5774, 0.2118, 0.8604], ["O", 0.945, 0.62, 0.9812], ["O", 0.7914, 0.605, 0.2012], ["O", 0.1875, 0.7114, 0.9218], ["O", 0.2973, 0.6841, 0.654], ["Y", 0.2188, 0.799, 0.5259], ["O", 0.3757, 0.9329, 0.8751], ["O", 0.2208, 0.9522, 0.43], ["Y", 0.9935, 0.4679, 0.4783], ["Y", 0.4512, 0.1123, 0.98], ["O", 0.5458, 0.5264, 0.1621], ["O", 0.4477, 0.9346, 0.3585], ["O", 0.6984, 0.4233, 0.3737], ["O", 0.7606, 0.0591, 0.7981], ["O", 0.8344, 0.8727, 0.6335], ["O", 0.0433, 0.5712, 0.6877], ["O", 0.9466, 0.8408, 0.1631], ["O", 0.2442, 0.1351, 0.6151], ["O", 0.7368, 0.5033, 0.9151], ["Y", 0.2596, 0.3032, 0.5223], ["O", 0.7248, 0.1956, 0.6031], ["Y", 0.4037, 0.3171, 0.7859], ["Ga", 0.6663, 0.5459, 0.2773], ["O", 0.3536, 0.9082, 0.6447], ["Y", 0.8923, 0.5237, 0.8005], ["O", 0.8432, 0.4361, 0.5968], ["Y", 0.0679, 0.0745, 0.4669], ["O", 0.0903, 0.0913, 0.2507], ["O", 0.6641, 0.7709, 0.9059], ["O", 0.5842, 0.4825, 0.6331], ["Y", 0.5702, 0.9945, 0.2263], ["O", 0.5445, 0.7273, 0.673], ["O", 0.7957, 0.6681, 0.7159], ["Y", 0.3495, 0.804, 0.0059], ["O", 0.5983, 0.1908, 0.3276], ["O", 0.4907, 0.8252, 0.1391], ["O", 0.3999, 0.0873, 0.1574], ["O", 0.9541, 0.0786, 0.6193], ["Y", 0.9142, 0.4591, 0.1117], ["O", 0.3401, 0.6733, 0.4143], ["O", 0.5997, 0.9892, 0.6206], ["Ga", 0.4057, 0.7924, 0.7441], ["O", 0.869, 0.6314, 0.4647], ["O", 0.0953, 0.877, 0.6786], ["Y", 0.1016, 0.7121, 0.0778], ["O", 0.2437, 0.4291, 0.9011], ["O", 0.0835, 0.6757, 0.4482], ["O", 0.8614, 0.0809, 0.1562], ["Y", 0.3647, 0.4779, 0.0584], ["O", 0.4671, 0.3005, 0.0706], ["O", 0.8855, 0.918, 0.9417], ["Y", 0.423, 0.5619, 0.5523], ["O", 0.4839, 0.2118, 0.6216]]}, "run_times": ["r²SCAN and HSE06 on the channel in our DFT code, 2 runs (3 to 12 atoms): 8 to 30 s each on 16 vCPUs (AMD EPYC, Intel Xeon).", "melt, quench and vibrations of the glass with PET-MAD, 6 runs (100 atoms): 735 to 2,559 s each on 4 vCPUs (AMD EPYC, Intel Xeon).", "r²SCAN relaxation of the glass in our DFT code, 6 runs (100 atoms): 115 to 402 s each on 16 vCPUs (AMD EPYC, Intel Xeon).", "levels of the glass in our DFT code, once with HSE06 and twice with dielectric-dependent PBE0, 6 runs (100 atoms): 218 to 368 s each on 16 vCPUs (AMD EPYC).", "melt and quench of the film with PET-MAD, 16 runs (122 atoms): 1,410 to 2,651 s each on 4 vCPUs (AMD EPYC).", "relaxation of the sheet on the film with PET-MAD and D3, 16 runs (158 atoms): 392 to 1,080 s each on 4 vCPUs (AMD EPYC).", "r²SCAN+rVV10 relaxation of the stack in our DFT code, 16 runs (158 atoms): 68 to 136 s each on 16 vCPUs (AMD EPYC, Intel Xeon)."]}